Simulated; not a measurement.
{"formula": "Ca3Ir4Ga4", "space_group": "I-43m", "property": "Bader charges", "method": {"name": "r²SCAN, with Bader's analysis of the density", "program": "our DFT code", "known_error": "In our tests on over 100 crystals, our DFT code's and VASP's mean charges of an element differed by 0.01 e in the median, and by about 0.3 e at most, in perchlorates, where our DFT code's match a calculation with all the electrons."}, "notes": ["A Bader charge is not an oxidation state: in a salt it's usually smaller, and in an alloy it also counts how the atoms share the space.", "Our own script averages the atoms' charges, and gives any maximum of the density on a bond between two like atoms of a non-metal or metalloid to those atoms.", "Electrons between the atoms, as in an electride, count as an atom's unless the density has a maximum there.", "The values leave out spin–orbit coupling."], "structure": {"cell": {"a": 7.618}, "sites": [["Ca", "6b", 0, 0.5, 0.5], ["Ir", "8c", 0.1291, 0.1291, 0.1291], ["Ga", "8c", 0.3088, 0.3088, 0.3088]], "relaxed_in": "r²SCAN", "starting_structure": "a calculated one, made by putting other elements into a structure from the Materials Project or the Crystallography Open Database and relaxing it with the learned potential PET-OMat"}, "values": {"mean_charges_e": {"Ca": 1.43, "Ir": -1.23, "Ga": 0.16}, "mean_basin_volumes_Å3": {"Ca": 14.7, "Ir": 25.5, "Ga": 18.8}}, "ground_state": {"method": "r²SCAN", "program": "our DFT code", "energy_above_hull_meV_per_atom": 3, "magnetic_order": "none"}, "run_times": {"this_property": ["Our DFT code, r²SCAN single point with Bader charges (11 atoms, 8×8×8 k-mesh): 28 s on 4 vCPUs (AMD EPYC)."]}}